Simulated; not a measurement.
{"material": "amorphous SiO₂/largely crystalline HfO₂ with an oxide layer of 75% Y and 25% Ga", "family": "dipole layers between amorphous silica and largely crystalline hafnia", "design": {"dopant": "Ga", "codopant": "Y", "share": 75}, "added_cations_1e14_per_cm2": {"Ga": 1.81, "Y": 5.44}, "method": "Learned potentials made this structure. NEP89 quenched the two films, and PET-MAD relaxed them, and then, with every mass set to 25 u, melted the middle of the stack at 5000 K, held it at 3200 K for 4.5 ps, cooled it to 1400 K in 9 ps and then to 100 K, and relaxed it. r²SCAN at 500 eV (PAW, Γ point, dipole correction) then relaxed it for up to 12 steps, towards 0.12 eV/Å. Atoms tagged 0 stayed where the potentials put them, and those tagged 2 moved as one body. The undoped stacks' and crystalline oxides' values were calculated beforehand in the DFT code, with the same PAW files. A threshold shift is the vacuum step of a blank, which is the same stack with a layer of HfO₂, less this stack's.", "check_against_measurements": "This method missed its check: for six elements, differences between mean shifts were 0.32 V off, where 0.25 was allowed and predicting no change gives 0.44. That supports a large change's direction, and not its size. The other quantities are unchecked. No measured shift was compared for Ga. Measured with Y alone, in other stacks: −0.14 V for 0.1 nm of its oxide, and −0.22 V for 0.7 nm (Zheng et al., IEEE Transactions on Electron Devices, 2022).", "limits": "There is no silicon channel, gate metal or fixed charge, and the layer was put at the interface by hand. The potentials have no explicit long-range electrostatics. PET-MAD's energies favour large dipoles more than r²SCAN's do, so it probably exaggerates differences between layers. The slab's free faces can set its gap. The melt's height is fixed by an assumed volume for each oxide, which the added thickness mostly repeats.", "note": "This is one small glass. Its step scatters from glass to glass by 0.6 to 1.2 V, depending on the layer, so only the mean of many is a prediction. A state's shares are as the DFT code divides it among the atoms, and another division would give other shares.", "zero_of_the_shifts": "The blank only adds HfO₂ to HfO₂, which should shift nothing, yet its vacuum step lies 0.26 ± 0.05 V from that of the stack with no layer, for an unknown cause. So the zero of these shifts is unsure by about that much, and those from the blank were mostly more negative than the measured ones. This layer's mean shift is negative from the blank and positive from the stack with no layer, so the calculation doesn't show which way it moves a threshold.", "threshold_shift_of_all_cells_V": {"mean": -0.229, "standard_error": 0.067, "cells": 128, "mean_from_the_stack_with_no_layer": 0.036}, "r2SCAN": {"vacuum_step_hafnia_less_silica_eV": -0.291, "slab_gap_eV": 3.95, "highest_filled_state_shares": {"Si": 0.0, "O": 0.95, "Hf": 0.05, "Y": 0.0, "Ga": 0.0}, "lowest_empty_state_shares": {"Si": 0.23, "O": 0.66, "Hf": 0.01, "Y": 0.08, "Ga": 0.02}, "threshold_shift_V": -1.493, "largest_force_left_eV_per_angstrom": 0.112, "dopants": {"Ga": {"effective_coordination_number": 4.01, "oxygen_bond_angstrom": 1.878, "share_of_its_oxygens_on_Si": 0.25, "share_of_its_oxygens_on_Hf": 0.5}, "Y": {"effective_coordination_number": 4.51, "oxygen_bond_angstrom": 2.218, "share_of_its_oxygens_on_Si": 0.42, "share_of_its_oxygens_on_Hf": 0.54}}, "Si_O_Si_bridges": 41, "oxygens_on_one_Si": 14, "O_O_bonds": 0}, "structure_from_the_learned_potentials": {"cell_angstrom": [10.5, 10.5, 29.0], "elements": "Si Si Si O O Si O Si O O O O O Si O Si O Si O O O Si O O Si O O O O O Si Si Si O Si Si O Si O O O O Si O Si O O O O O Si Si O O O Si Si O O O Si O O Si O O O O O O O O O O Hf O Hf Hf Hf O O Hf O O O O O O Hf Hf O Hf Hf O O Hf Hf O O Hf Hf Hf O O O Hf O Hf O Hf Hf O O O O O Hf O O Hf O O O O O O O O O O Hf O O O O O Hf O O Hf O O O Hf Y O O Y O O Y Ga O Y O O Y Ga Y O O O O O", "tags": "01111111100001010101110111110010001100111110011111000000000100001001011121112222112112211221212212122121211122121112112211112121121122212122222111111111111111111111", "positions_angstrom": [[6.223, 4.49, 6.462], [5.657, 4.688, 9.375], [7.573, 0.956, 13.331], [4.896, 3.278, 13.074], [10.16, 6.184, 12.874], [2.607, 5.553, 9.701], [1.251, 4.844, 9.148], [9.774, 7.374, 11.89], [2.656, 5.48, 11.341], [4.187, 0.811, 5.811], [7.568, 8.087, 5.913], [6.368, 3.982, 7.99], [7.666, 4.291, 5.714], [5.6, 4.733, 13.661], [9.73, 7.758, 7.394], [6.185, 3.077, 12.002], [4.166, 2.169, 8.005], [7.671, 8.423, 13.496], [9.373, 4.705, 7.648], [7.224, 1.945, 14.565], [1.948, 1.471, 11.456], [3.145, 0.344, 11.374], [4.89, 8.663, 6.266], [0.548, 7.89, 11.055], [9.77, 0.746, 16.648], [6.263, 6.049, 10.13], [9.124, 8.576, 12.808], [6.63, 8.913, 10.436], [3.679, 10.112, 8.105], [10.27, 10.38, 7.122], [6.925, 9.41, 8.903], [9.988, 9.17, 8.135], [6.169, 7.696, 6.722], [6.127, 0.39, 8.287], [6.98, 7.33, 10.878], [3.282, 6.146, 12.717], [9.416, 6.224, 5.364], [9.2, 7.764, 5.859], [9.688, 3.308, 9.942], [4.048, 4.967, 9.144], [3.768, 0.286, 12.858], [8.583, 7.017, 10.812], [1.694, 8.377, 10.023], [8.571, 9.499, 8.813], [10.389, 3.931, 8.661], [6.668, 7.576, 12.487], [9.096, 1.002, 12.903], [6.757, 1.594, 12.027], [2.566, 7.156, 9.417], [5.626, 5.101, 15.181], [9.216, 4.729, 6.018], [3.746, 9.859, 6.485], [6.428, 7.874, 8.345], [5.076, 3.48, 5.856], [2.205, 9.547, 5.944], [0.645, 10.102, 5.788], [0.906, 2.618, 6.119], [0.977, 9.071, 8.756], [0.717, 1.18, 5.316], [5.849, 3.523, 10.509], [3.995, 2.358, 6.385], [5.842, 6.102, 6.424], [2.51, 2.918, 5.993], [4.596, 0.791, 8.768], [4.31, 0.883, 10.343], [0.59, 2.769, 7.739], [10.373, 3.712, 5.442], [2.612, 9.443, 10.794], [10.183, 8.895, 5.093], [7.033, 4.239, 12.901], [9.852, 8.671, 18.283], [4.868, 5.794, 12.708], [9.796, 4.572, 22.085], [2.053, 1.978, 14.895], [6.63, 6.658, 16.305], [4.181, 10.363, 16.065], [1.047, 0.438, 22.378], [6.296, 8.346, 23.474], [2.792, 3.099, 23.477], [6.296, 9.82, 22.085], [4.528, 3.123, 19.606], [9.592, 1.997, 19.86], [6.295, 1.847, 21.892], [7.905, 3.128, 20.052], [1.158, 8.389, 20.086], [4.544, 1.803, 23.85], [1.045, 1.808, 23.85], [4.589, 0.714, 20.331], [6.289, 1.838, 19.737], [9.795, 3.101, 23.477], [2.797, 9.822, 22.091], [9.826, 7.24, 19.763], [6.292, 3.098, 23.476], [7.97, 8.362, 20.066], [1.046, 7.056, 23.85], [9.798, 8.35, 23.479], [1.092, 9.696, 18.586], [2.796, 1.85, 21.891], [6.353, 0.346, 18.311], [4.545, 0.436, 22.376], [4.543, 5.684, 22.37], [6.247, 7.139, 19.678], [6.298, 7.096, 21.888], [4.538, 6.04, 20.315], [8.041, 1.803, 23.848], [8.031, 9.648, 18.494], [6.068, 5.603, 18.154], [2.947, 1.726, 19.775], [8.046, 7.053, 23.843], [1.045, 5.689, 22.374], [4.558, 4.141, 17.929], [1.041, 4.25, 23.903], [6.573, 2.995, 17.92], [9.692, 0.692, 18.333], [3.061, 5.511, 18.082], [4.544, 4.244, 23.898], [8.132, 4.565, 18.51], [2.273, 2.812, 18.086], [9.801, 1.852, 21.893], [2.796, 8.348, 23.477], [0.815, 0.155, 16.578], [2.88, 0.271, 18.374], [4.372, 2.653, 16.522], [4.611, 8.236, 19.038], [8.044, 4.245, 23.899], [7.969, 5.831, 20.156], [9.798, 9.822, 22.09], [8.039, 0.597, 20.228], [0.232, 4.873, 15.553], [6.294, 4.57, 22.085], [2.812, 7.003, 19.616], [0.438, 3.482, 13.012], [4.547, 7.051, 23.843], [2.794, 7.099, 21.89], [9.806, 7.102, 21.891], [9.921, 3.461, 18.58], [8.044, 5.684, 22.372], [1.027, 0.879, 20.177], [2.792, 4.572, 22.088], [8.045, 0.434, 22.377], [4.548, 9.493, 23.902], [8.044, 9.494, 23.902], [1.048, 9.498, 23.907], [2.723, 1.389, 16.573], [0.939, 4.768, 17.685], [7.609, 7.632, 14.871], [8.38, 10.415, 16.425], [10.322, 2.096, 11.546], [9.66, 5.971, 18.24], [7.016, 7.979, 17.785], [4.445, 9.075, 14.112], [0.753, 5.135, 13.851], [2.601, 5.118, 13.803], [8.876, 3.753, 14.94], [1.098, 5.855, 20.102], [4.894, 7.81, 15.947], [6.213, 1.36, 16.424], [4.081, 8.826, 17.34], [2.654, 2.794, 13.185], [9.652, 2.215, 16.068], [3.146, 7.683, 13.094], [2.35, 8.242, 17.822], [7.96, 4.997, 16.438], [6.933, 9.924, 13.642]]}, "structure_after_r2SCAN": {"cell_angstrom": [10.5, 10.5, 29.0], "elements": "Si Si Si O O Si O Si O O O O O Si O Si O Si O O O Si O O Si O O O O O Si Si Si O Si Si O Si O O O O Si O Si O O O O O Si Si O O O Si Si O O O Si O O Si O O O O O O O O O O Hf O Hf Hf Hf O O Hf O O O O O O Hf Hf O Hf Hf O O Hf Hf O O Hf Hf Hf O O O Hf O Hf O Hf Hf O O O O O Hf O O Hf O O O O O O O O O O Hf O O O O O Hf O O Hf O O O Hf Y O O Y O O Y Ga O Y O O Y Ga Y O O O O O", "tags": "01111111100001010101110111110010001100111110011111000000000100001001011121112222112112211221212212122121211122121112112211112121121122212122222111111111111111111111", "positions_angstrom": [[6.223, 4.49, 6.462], [5.596, 4.608, 9.342], [7.399, 0.629, 13.123], [4.637, 2.994, 12.918], [10.18, 5.906, 12.589], [2.606, 5.453, 9.649], [1.222, 4.818, 9.109], [9.726, 7.197, 11.788], [2.73, 5.225, 11.251], [4.187, 0.811, 5.811], [7.568, 8.087, 5.913], [6.368, 3.982, 7.99], [7.666, 4.291, 5.714], [5.368, 4.309, 13.716], [9.73, 7.758, 7.394], [5.982, 2.822, 11.918], [4.166, 2.169, 8.005], [7.562, 8.09, 13.454], [9.373, 4.705, 7.648], [7.091, 1.554, 14.406], [1.893, 1.229, 11.443], [3.151, 0.166, 11.359], [4.89, 8.663, 6.266], [0.461, 7.87, 10.997], [9.625, 0.068, 16.417], [6.169, 5.977, 10.061], [9.042, 8.257, 12.839], [6.634, 8.874, 10.433], [3.679, 10.112, 8.105], [10.27, 10.38, 7.122], [6.922, 9.41, 8.916], [9.988, 9.17, 8.135], [6.169, 7.696, 6.722], [6.127, 0.39, 8.287], [6.933, 7.238, 10.775], [3.137, 5.829, 12.714], [9.416, 6.224, 5.364], [9.2, 7.764, 5.859], [9.683, 3.263, 9.915], [4.012, 4.893, 9.008], [3.768, -0.007, 12.827], [8.532, 6.923, 10.686], [1.665, 8.282, 10.001], [8.571, 9.499, 8.813], [10.389, 3.931, 8.661], [6.556, 7.355, 12.362], [8.902, 0.733, 12.618], [6.526, 1.323, 11.886], [2.513, 7.05, 9.399], [5.287, 4.438, 15.283], [9.216, 4.729, 6.018], [3.746, 9.859, 6.485], [6.428, 7.874, 8.345], [5.076, 3.48, 5.856], [2.205, 9.547, 5.944], [0.645, 10.102, 5.788], [0.906, 2.618, 6.119], [0.977, 9.071, 8.756], [0.717, 1.18, 5.316], [5.755, 3.417, 10.453], [3.995, 2.358, 6.385], [5.842, 6.102, 6.424], [2.51, 2.918, 5.993], [4.596, 0.791, 8.768], [4.266, 0.835, 10.335], [0.59, 2.769, 7.739], [10.373, 3.712, 5.442], [2.691, 9.262, 10.735], [10.183, 8.895, 5.093], [6.806, 3.897, 12.93], [9.7, 8.003, 18.077], [4.738, 5.587, 12.964], [9.651, 3.827, 21.84], [1.71, 1.395, 14.786], [6.49, 6.082, 16.145], [4.027, 9.749, 15.84], [0.902, -0.308, 22.133], [6.151, 7.6, 23.23], [2.647, 2.354, 23.233], [6.151, 9.074, 21.841], [4.372, 2.395, 19.23], [9.43, 1.306, 19.63], [6.15, 1.102, 21.648], [7.729, 2.426, 19.786], [1.012, 7.652, 19.856], [4.399, 1.057, 23.606], [0.901, 1.062, 23.606], [4.454, 0.006, 20.087], [6.114, 1.158, 19.48], [9.65, 2.356, 23.233], [2.652, 9.077, 21.847], [9.667, 6.546, 19.533], [6.148, 2.352, 23.232], [7.838, 7.686, 19.862], [0.901, 6.31, 23.606], [9.654, 7.604, 23.234], [0.956, 8.974, 18.376], [2.651, 1.104, 21.647], [6.215, -0.306, 18.044], [4.4, -0.31, 22.132], [4.398, 4.938, 22.126], [6.104, 6.456, 19.486], [6.154, 6.35, 21.644], [4.404, 5.326, 20.076], [7.896, 1.057, 23.604], [7.897, 8.994, 18.303], [5.973, 4.961, 17.957], [2.81, 1.006, 19.531], [7.902, 6.307, 23.599], [0.9, 4.943, 22.13], [4.508, 3.497, 17.571], [0.897, 3.504, 23.659], [6.43, 2.347, 17.618], [9.502, 0.032, 18.09], [2.958, 4.78, 17.843], [4.399, 3.498, 23.654], [7.987, 3.894, 18.263], [2.019, 2.036, 17.872], [9.657, 1.106, 21.649], [2.651, 7.602, 23.232], [0.66, -0.552, 16.383], [2.782, -0.472, 18.129], [4.172, 1.983, 16.218], [4.463, 7.546, 18.839], [7.899, 3.5, 23.655], [7.831, 5.131, 19.926], [9.653, 9.077, 21.846], [7.888, -0.104, 19.992], [0.1, 4.38, 15.42], [6.15, 3.824, 21.84], [2.692, 6.273, 19.375], [0.208, 3.138, 12.943], [4.402, 6.305, 23.599], [2.649, 6.354, 21.646], [9.661, 6.356, 21.647], [9.766, 2.794, 18.387], [7.899, 4.939, 22.128], [0.884, 0.126, 19.922], [2.647, 3.826, 21.844], [7.9, -0.312, 22.133], [4.403, 8.747, 23.657], [7.899, 8.749, 23.658], [0.903, 8.752, 23.663], [2.523, 0.716, 16.366], [0.814, 4.087, 17.543], [7.418, 7.165, 14.729], [8.245, 9.737, 16.161], [10.242, 1.829, 11.361], [9.5, 5.301, 18.006], [6.868, 7.336, 17.615], [4.356, 8.586, 13.94], [0.533, 4.839, 13.748], [2.386, 4.76, 13.702], [8.833, 3.131, 14.759], [0.973, 5.108, 19.824], [4.77, 7.243, 15.761], [6.052, 0.701, 16.157], [3.919, 8.212, 17.166], [2.427, 2.44, 13.27], [9.538, 1.554, 15.872], [2.877, 7.362, 13.009], [2.21, 7.526, 17.603], [7.803, 4.415, 16.167], [6.834, 9.6, 13.548]]}, "run_times": ["melt and quench of 2 cells with the learned potential PET-MAD, 64 runs (164 atoms): 2,831 to 5,038 s each on 4 vCPUs (AMD EPYC, Intel Xeon).", "r²SCAN relaxation, 128 runs (164 atoms): 103 to 878 s each on 16 vCPUs (AMD EPYC, Intel Xeon).", "HSE06 single point, 4 runs (164 atoms): 434 to 702 s each on 16 vCPUs (AMD EPYC, Intel Xeon)."]}